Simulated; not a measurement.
{"formula": "Ti4TaRu", "space_group": "C2/m", "property": "plasma frequency and Fermi velocity", "method": {"name": "r²SCAN", "program": "The DFT code and BoltzTraP2 26.3.1", "known_error": "In our tests on 28 metals, its plasma frequencies missed the measured ones by 13% in the median and were mostly too high, most of all in the magnets Fe and FeSn, at 1.7 and 2.6 times the measured."}, "notes": ["BoltzTraP2 interpolated the bands from 1482 irreducible k-points. The sums over the Fermi surface are at 300 K, without spin–orbit coupling. The plasma frequency is Drude's, unscreened. All electrons are taken to have one mean free path λ, which isn't calculated. Correlations that make electrons heavier are left out.", "These are the figures of the magnetic order that is given, and can change much with that order."], "caution": "The crystal's structure or ground state is in some doubt; see the notes after the results.", "values": {"plasma_frequency_eV": 3.51, "rms_fermi_velocity_1e5_m_per_s": 2.65, "resistivity_times_mean_free_path_1e-16_ohm_m2": 11.9, "lowest_plasma_frequency_eV": 2.78, "highest_plasma_frequency_eV": 3.89, "resistivity_times_mean_free_path_along_best_axis_1e-16_ohm_m2": 9.77, "resistivity_times_mean_free_path_along_worst_axis_1e-16_ohm_m2": 19.3}, "structure": {"cell": {"a": 9.523, "b": 4.512, "c": 5.517, "beta": 124.41}, "sites": [["Ti", "4i", 0.3078, 0, 0.6636], ["Ti", "4i", 0.3448, 0, 0.1859], ["Ta", "2a", 0, 0, 0], ["Ru", "2c", 0, 0, 0.5]], "relaxed_in": "r²SCAN", "starting_structure": "a calculated one from the Alexandria database"}, "ground_state": {"method": "r²SCAN", "program": "dft", "energy_above_hull_meV_per_atom": 32, "magnetic_order": "antiferromagnetic", "kind_of_order_is_decided_in_this_method": false}, "notes_on_the_results": {"notes": ["The plasma frequency is 3.89 eV along b, 3.77 at 5° from c and 2.78 at 5° from the normal to the bc plane, with a root mean square of 3.51. On their own k-mesh, these sums have 1.10 states per eV and atom at the Fermi level.", "The resistivity times λ is 9.77 × 10⁻¹⁶ Ω m² along b, 10.1 at 2° from c and 19.3 at 2° from the normal to the bc plane, with a harmonic mean of 11.9.", "The remaining notes are on the crystal's structure and ground state.", "The magnetic order is undecided, since the lowest states are too close to rank with confidence. DFT often gives a metal weak moments that the real one lacks, so this one's may not be real."]}, "run_times": {"this_property": ["r²SCAN single point with band energies, 6 runs (6 atoms, 972 k-points, spin-polarised): from 35 s (bands at 198 k-points) to 44 s (bands at 741 k-points) on 16 vCPUs (AMD EPYC), summing to 3.9 min.", "BoltzTraP2, band interpolation and Boltzmann transport, 3 runs (6 atoms, 14 bands): from 7 s (198 irreducible k-points) to 18 s (1,482 irreducible k-points) on 4 vCPUs (AMD EPYC), summing to 33 s.", "Together these used 65 vCPU-minutes."]}}